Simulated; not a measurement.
{"formula": "Na3Ca2TaS6", "space_group": "C2/m", "property": "Bader charges", "method": {"name": "r²SCAN, with Bader's analysis of the density", "program": "our DFT code", "known_error": "In our tests on over 100 crystals, our DFT code's and VASP's mean charges of an element differed by 0.01 e in the median, and by about 0.3 e at most, in perchlorates, where our DFT code's match a calculation with all the electrons."}, "notes": ["A Bader charge is not an oxidation state: in a salt it's usually smaller, and in an alloy it also counts how the atoms share the space.", "Our own script averages the atoms' charges, and gives any maximum of the density on a bond between two like atoms of a non-metal or metalloid to those atoms.", "The values leave out spin–orbit coupling.", "The remaining notes are on the crystal's structure and ground state.", "The gap in r²SCAN is typically 20 to 30% too narrow, by our tests."], "structure": {"cell": {"a": 6.781, "b": 11.745, "c": 6.913, "beta": 109.35}, "sites": [["Na", "2a", 0, 0, 0], ["Na", "4g", 0, 0.3312, 0], ["Ca", "4h", 0, 0.1667, 0.5], ["Ta", "2d", 0, 0.5, 0.5], ["S", "4i", 0.2764, 0, 0.7192], ["S", "8j", 0.2241, 0.3504, 0.7232]], "relaxed_in": "r²SCAN", "starting_structure": "a calculated one from the Alexandria database"}, "values": {"mean_charges_e": {"Na": 0.87, "Ca": 1.5, "Ta": 2.32, "S": -1.32}, "mean_basin_volumes_Å3": {"Na": 9.4, "Ca": 13.0, "Ta": 12.1, "S": 32.3}}, "ground_state": {"method": "r²SCAN", "program": "our DFT code", "energy_above_hull_meV_per_atom": 17, "magnetic_order": "none"}, "run_times": {"this_property": ["Our DFT code, r²SCAN single point with Bader charges (12 atoms, 180 k-points): 35 s on 4 vCPUs (Intel Xeon)."]}}